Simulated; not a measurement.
{"formula": "Cs2Tl3InBr6", "space_group": "C2/m", "property": "band gap", "method": {"name": "HSE06, without phonons or spin–orbit coupling, but for the values that name the coupling", "program": "dft", "known_error": "In our tests on 150 semiconductors to which it gave 1 to 4 eV, HSE06 missed the measured gap by 0.3 eV on average, and was up to about 1 eV too narrow in ionic ones."}, "notes": ["HSE06's band edges were sought on its k-mesh, at points where the ground state's bands lie at or near their edges, and where its own levels pointed to a narrower gap. So a place that symmetry doesn't fix is usually taken from those bands, and is only rough.", "The change that spin–orbit coupling makes to the gap is from HSE06 made self-consistent with it.", "In our tests on five halides of Tl or Pb, HSE06's gap with the coupling was 0.4 to 1.0 eV narrower than the measured one.", "Coordinates of k are in the reciprocal axes of the conventional cell."], "values": {"band_gap_eV": 3.13, "gap_type": "indirect, but nearly direct", "valence_top_at": "near k = (0, 0.5, 0)", "conduction_bottom_at": "Γ", "least_direct_gap_eV": 3.15, "least_direct_gap_at": "zone-boundary point k = (0.5, 0.5, 0)", "band_gap_with_spin_orbit_eV": 2.99, "least_direct_gap_with_spin_orbit_eV": 3.01}, "structure": {"cell": {"a": 20.833, "b": 4.809, "c": 9.622, "beta": 102.33}, "sites": [["Cs", "4i", 0.3355, 0, 0.1809], ["Tl", "2a", 0, 0, 0], ["Tl", "4i", 0.3314, 0, 0.6735], ["In", "2c", 0, 0, 0.5], ["Br", "4i", 0.1607, 0, 0.0858], ["Br", "4i", 0.1612, 0, 0.5519], ["Br", "4i", 0.4915, 0, 0.7443]], "relaxed_in": "r²SCAN+rVV10", "starting_structure": "a calculated one from the Alexandria database"}, "ground_state": {"method": "r²SCAN+rVV10", "program": "dft", "energy_above_hull_meV_per_atom": 62, "band_gap_eV": 2.65, "band_gap_with_spin_orbit_eV": 2.51, "magnetic_order": "none"}, "run_times": {"this_property": ["HSE06 single point with band energies, 2 runs (12 atoms): 17 s (10 k-points, bands at 2 k-points) and 34 s (25 k-points, bands at 8 k-points) on 16 vCPUs (Intel Xeon).", "HSE06+SOC single point with band energies (12 atoms, 10 k-points, bands at 2 k-points): 2.2 min on 16 vCPUs (Intel Xeon).", "Together these used 49 vCPU-minutes."]}}